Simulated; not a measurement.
{"formula": "SnO2", "crystal": "SnO2", "space_group": "P4_2/mnm", "property": "how much a point defect lowers the lattice thermal conductivity", "of": {"defect": "N on O's site", "site": "4f (0.3058, 0.3058, 0)", "charge": 0, "unpaired_electrons": 1, "guest's_distance_from_that_site_in_r²SCAN_Å": 0.02, "masses_amu": {"N": 14.0, "O": 16.0}, "1e20_per_cm3_as_percent_of_the_atoms": 0.12}, "series": ["Defects on O's site in SnO2, at a charge of 0, as scatterers of heat", "N on O's site in SnO2, at each charge, as a scatterer of heat", "N on O's site in different crystals, at a charge of 0, as a scatterer of heat"], "method": {"programs": "VASP 6.6.1 for the forces, phono3py 4.13 for three-phonon scattering and the Boltzmann equation, FourPhonon 1.3 for four-phonon scattering, and our own scripts for the sum over the three lowest branches, isotope scattering (by Tamura's formula), relaxations, force constants and T-matrix", "steps": ["The defect's spin and starting structure were taken from a separate search of ours in VASP, among several structures.", "It was relaxed in r²SCAN in supercells of 72 and 192 sites, and from r²SCAN's structure in HSE06 and in PBEsol in 72, each at that method's own lattice constants, with its spin held. Its distances and stretching constants are given for the large supercell in r²SCAN, and for the small one in the other two. ", "In each of those, force constants were calculated for the guest and its first neighbours, and for any far-moved or spin-bearing atoms and their neighbours, by moves of ±0.02 Å, with symmetry used for equivalent atoms. In r²SCAN's small supercell that was done for the nearest 17 atoms, out to about the second neighbours, and every method takes the outer ones' part from there. HSE06 and PBEsol take the change from the small supercell to the large one from r²SCAN. Further out, to about 9 Å, the change in the force constants comes from the defect's strain and the pure crystal's third-order constants.", "Each phonon's rate of scattering is the T-matrix's, which holds to all orders for one defect in an endless crystal (after Mingo and others, 2010). It's averaged over the defect's orientations, multiplied by the concentration, and added to the phonon's other rates. A rate that is given for a frequency is a weighted mean over the phonons within about 12% of it, each scaled to it as the fourth power (or within about 20% and as the square, for the pure crystal's). So near a sharp resonance it can be far from the rate at that very frequency. Mass and bonds interfere, so their separate parts don't add up to the whole. A resonance here is a frequency at which one scattering channel's phase shift rises through an odd multiple of π/2, where that channel scatters as strongly as it can. It may be sharp or very broad, and is counted only if the shift goes on by at least 0.1π before it falls back. The shifts are found with the crystal's spectrum smoothed over about 0.2% of its highest frequency, so a resonance that needs a sharper feature of that spectrum, such as a flat band's edge, isn't counted. In 200 tests on coarser grids of frequencies and wavevectors, 96% gave the same result within 3%. In the others the lowest resonance moved by up to 60%, or was found on only one grid.", "The pure crystal was relaxed in each method, at 0 K and with no thermal expansion. HSE06's was relaxed in r²SCAN with the hybrid's change in the forces and stress added, as found in a supercell of 72 atoms.", "Its harmonic force constants come from moving each atom by ±0.02 Å, in r²SCAN in a supercell of 192 atoms. HSE06's and PBEsol's are those, plus the method's own difference from r²SCAN in 72 atoms. Each supercell has one k-point, away from Γ, and a cutoff of 420 eV. The dipoles' long-range part has VASP's Born charges in PBEsol, and the electronic permittivity in r²SCAN from our DFT code. It's multiplied by 1.06 in HSE06 and 0.89 in PBEsol, as fitted to their distant force constants.", "Its third- and fourth-order constants were fitted to the forces in small, randomly shaken supercells, in r²SCAN and in PBEsol. HSE06 has no fit of its own. It takes r²SCAN's, with the third order multiplied by 1.00, the ratio of the two methods' cubic forces in one shaken supercell.", "The conductivity is the lattice's alone, with three-phonon, four-phonon and natural isotope scattering, and is a mean over directions unless one is named. Relaxation times were summed over a mesh of 7,225 wavevectors, except in the three lowest branches, which our own script summed over 6,000 distinct ones that crowd towards Γ. There the three- and four-phonon rates are interpolated, with the three-phonon ones near Γ calculated on meshes two and four times as fine. For longer waves than were calculated, both are taken to fall as the square of the frequency. What the full solution of the Boltzmann equation adds to the relaxation times' result was taken from a mesh of 1,053 wavevectors, and the tunnelling between branches was added."], "known_error": "This method missed our pass mark against measurements at 300 K. For 11 impurities that give few free carriers, r²SCAN's added thermal resistivity is typically off by a factor of 1.6, either way, where the mark was 1.5. The worst three are off by 2.5 to 3, and the conductivity itself typically by 22%. Of 21 pairs of their samples that differ clearly, 15 are in the right order. A twelfth impurity gave no result. No oxide is in that check. The change in the force constants is cut off beyond the nearest atoms, in every method alike. Against r²SCAN's own forces for a frozen sound wave, on ten dopants, that put the bonds' part of the scattering off by about 10% in the middle of the acoustic band, and by a typical factor of 1.5 (2.7 at worst) at the lowest frequencies tested, either way. Against published calculations of 12 defects, r²SCAN's added resistivity is within 40% for nine. For three shallow dopants it's about two to four times smaller than theirs, which we haven't explained."}, "results": {"r²SCAN": {"mean_conductivity_at_300_K_W_per_m_K": {"pure": 47.4, "1e17 per cm³": 47.4, "1e18 per cm³": 47.4, "1e19 per cm³": 47.2, "1e20 per cm³": 45.9, "1e21 per cm³": 37.1}, "defects_per_cm3_that_lower_it_by": {"a tenth": 3.5e+20, "half": "over 1e21"}, "with_1e20_defects_per_cm3": {"fall_at_300_K_percent": 3.3, "added_thermal_resistivity_at_300_K_m_K_per_kW": 0.71, "conductivity_at_300_K_with_part_of_the_scattering_W_per_m_K": {"the change of mass alone": 47.4, "the change of the bonds alone": 45.9}, "other_conductivities_W_per_m_K": {"across c, at 300 K": {"pure": 41.5, "with_defects": 40.2}, "along c, at 300 K": {"pure": 59.2, "with_defects": 57.2}, "at 200 K": {"pure": 80.8, "with_defects": 76.4}, "at 400 K": {"pure": 33.2, "with_defects": 32.4}, "at 600 K": {"pure": 20.8, "with_defects": 20.5}, "with boundaries that limit free paths to 20 nm, at 300 K": {"pure": 12.1, "with_defects": 11.8}, "with boundaries that limit free paths to 100 nm, at 300 K": {"pure": 23.9, "with_defects": 23.1}, "with boundaries that limit free paths to 1000 nm, at 300 K": {"pure": 37.8, "with_defects": 36.4}}, "below_which_half_of_the_heat_is_carried_by_relaxation_times_at_300_K": {"frequency_THz": {"pure": 3.1}, "free_path_nm": {"pure": 80}}, "mean_scattering_rates_of_phonons_at_300_K_per_ns": {"1.5 THz": {"by_the_defects": 0.12, "by_their_mass_alone": 0.0002, "by_their_bonds_alone": 0.12, "in_the_pure_crystal": 15}, "2 THz": {"by_the_defects": 0.46, "by_their_mass_alone": 0.00059, "by_their_bonds_alone": 0.46, "in_the_pure_crystal": 26}, "3 THz": {"by_the_defects": 4.1, "by_their_mass_alone": 0.0026, "by_their_bonds_alone": 4.1, "in_the_pure_crystal": 52}, "4 THz": {"by_the_defects": 6.6, "by_their_mass_alone": 0.013, "by_their_bonds_alone": 6.7, "in_the_pure_crystal": 90}, "6 THz": {"by_the_defects": 5.9, "by_their_mass_alone": 0.2, "by_their_bonds_alone": 5.9, "in_the_pure_crystal": 170}, "8 THz": {"by_the_defects": 24, "by_their_mass_alone": 4.2, "by_their_bonds_alone": 23, "in_the_pure_crystal": 230}}}, "lowest_resonance": {"frequency_THz": 7.6}, "the_guest's_neighbours": [{"to": "1 Sn", "distance_Å": 2.1, "stretching_constant_eV_per_Å2": 10.4}, {"to": "2 Sn", "distance_Å": 2.11, "stretching_constant_eV_per_Å2": 9.4}, {"to": "1 O", "distance_Å": 2.67, "stretching_constant_eV_per_Å2": 4.5}], "O's_neighbours_in_the_pure_crystal": [{"to": "3 Sn", "distance_Å": 2.07, "stretching_constant_eV_per_Å2": 7.8}, {"to": "1 O", "distance_Å": 2.62, "stretching_constant_eV_per_Å2": 4.7}], "principal_stiffnesses_against_moving_that_atom_alone_eV_per_Å2": {"N": [5.7, 16.2, 26.2], "O in the pure crystal": [4.5, 16.4, 24.6]}}, "HSE06": {"mean_conductivity_at_300_K_W_per_m_K": {"pure": 47.9, "1e17 per cm³": 47.9, "1e18 per cm³": 47.9, "1e19 per cm³": 47.8, "1e20 per cm³": 46.5, "1e21 per cm³": 38.4}, "defects_per_cm3_that_lower_it_by": {"a tenth": 4e+20, "half": "over 1e21"}, "with_1e20_defects_per_cm3": {"fall_at_300_K_percent": 2.9, "added_thermal_resistivity_at_300_K_m_K_per_kW": 0.63, "conductivity_at_300_K_with_part_of_the_scattering_W_per_m_K": {"the change of mass alone": 47.9, "the change of the bonds alone": 46.6}, "other_conductivities_W_per_m_K": {"across c, at 300 K": {"pure": 41.7, "with_defects": 40.6}, "along c, at 300 K": {"pure": 60.4, "with_defects": 58.5}, "at 200 K": {"pure": 82.1, "with_defects": 78.0}, "at 400 K": {"pure": 33.6, "with_defects": 33.0}, "at 600 K": {"pure": 21.0, "with_defects": 20.8}, "with boundaries that limit free paths to 20 nm, at 300 K": {"pure": 12.4, "with_defects": 12.1}, "with boundaries that limit free paths to 100 nm, at 300 K": {"pure": 24.1, "with_defects": 23.4}, "with boundaries that limit free paths to 1000 nm, at 300 K": {"pure": 38.1, "with_defects": 36.8}}, "below_which_half_of_the_heat_is_carried_by_relaxation_times_at_300_K": {"frequency_THz": {"pure": 3.1}, "free_path_nm": {"pure": 83}}, "mean_scattering_rates_of_phonons_at_300_K_per_ns": {"1.5 THz": {"by_the_defects": 0.1, "by_their_mass_alone": 0.00019, "by_their_bonds_alone": 0.1, "in_the_pure_crystal": 14}, "2 THz": {"by_the_defects": 0.38, "by_their_mass_alone": 0.00056, "by_their_bonds_alone": 0.38, "in_the_pure_crystal": 25}, "3 THz": {"by_the_defects": 3.4, "by_their_mass_alone": 0.0023, "by_their_bonds_alone": 3.4, "in_the_pure_crystal": 51}, "4 THz": {"by_the_defects": 6.0, "by_their_mass_alone": 0.0088, "by_their_bonds_alone": 6.1, "in_the_pure_crystal": 90}, "6 THz": {"by_the_defects": 5.2, "by_their_mass_alone": 0.18, "by_their_bonds_alone": 5.2, "in_the_pure_crystal": 170}, "8 THz": {"by_the_defects": 22, "by_their_mass_alone": 4.0, "by_their_bonds_alone": 21, "in_the_pure_crystal": 220}}}, "lowest_resonance": {"frequency_THz": 8.6}, "the_guest's_neighbours": [{"to": "3 Sn", "distance_Å": 2.1, "stretching_constant_eV_per_Å2": 9.6}, {"to": "1 O", "distance_Å": 2.66, "stretching_constant_eV_per_Å2": 4.7}], "O's_neighbours_in_the_pure_crystal": [{"to": "3 Sn", "distance_Å": 2.06, "stretching_constant_eV_per_Å2": 7.6}, {"to": "1 O", "distance_Å": 2.61, "stretching_constant_eV_per_Å2": 5.0}], "principal_stiffnesses_against_moving_that_atom_alone_eV_per_Å2": {"N": [6.0, 16.6, 26.4], "O in the pure crystal": [4.9, 16.7, 24.6]}}, "PBEsol": {"mean_conductivity_at_300_K_W_per_m_K": {"pure": 38.6, "1e17 per cm³": 38.6, "1e18 per cm³": 38.6, "1e19 per cm³": 38.4, "1e20 per cm³": 37.0, "1e21 per cm³": 28.4}, "defects_per_cm3_that_lower_it_by": {"a tenth": 2.6e+20, "half": "over 1e21"}, "with_1e20_defects_per_cm3": {"fall_at_300_K_percent": 4.3, "added_thermal_resistivity_at_300_K_m_K_per_kW": 1.2, "conductivity_at_300_K_with_part_of_the_scattering_W_per_m_K": {"the change of mass alone": 38.6, "the change of the bonds alone": 37.0}, "other_conductivities_W_per_m_K": {"across c, at 300 K": {"pure": 33.7, "with_defects": 32.3}, "along c, at 300 K": {"pure": 48.3, "with_defects": 46.2}, "at 200 K": {"pure": 65.4, "with_defects": 60.7}, "at 400 K": {"pure": 27.1, "with_defects": 26.3}, "at 600 K": {"pure": 16.9, "with_defects": 16.6}, "with boundaries that limit free paths to 20 nm, at 300 K": {"pure": 10.9, "with_defects": 10.6}, "with boundaries that limit free paths to 100 nm, at 300 K": {"pure": 20.7, "with_defects": 19.8}, "with boundaries that limit free paths to 1000 nm, at 300 K": {"pure": 31.4, "with_defects": 29.9}}, "below_which_half_of_the_heat_is_carried_by_relaxation_times_at_300_K": {"frequency_THz": {"pure": 3.0}, "free_path_nm": {"pure": 68}}, "mean_scattering_rates_of_phonons_at_300_K_per_ns": {"1.5 THz": {"by_the_defects": 0.24, "by_their_mass_alone": 0.00023, "by_their_bonds_alone": 0.24, "in_the_pure_crystal": 19}, "2 THz": {"by_the_defects": 1.1, "by_their_mass_alone": 0.00069, "by_their_bonds_alone": 1.1, "in_the_pure_crystal": 33}, "3 THz": {"by_the_defects": 8.0, "by_their_mass_alone": 0.0048, "by_their_bonds_alone": 8.1, "in_the_pure_crystal": 65}, "4 THz": {"by_the_defects": 7.1, "by_their_mass_alone": 0.028, "by_their_bonds_alone": 7.3, "in_the_pure_crystal": 110}, "6 THz": {"by_the_defects": 11, "by_their_mass_alone": 0.68, "by_their_bonds_alone": 11, "in_the_pure_crystal": 170}, "8 THz": {"by_the_defects": 29, "by_their_mass_alone": 2.3, "by_their_bonds_alone": 22, "in_the_pure_crystal": 310}}}, "lowest_resonance": {"frequency_THz": 6.9}, "the_guest's_neighbours": [{"to": "1 Sn", "distance_Å": 2.09, "stretching_constant_eV_per_Å2": 9.9}, {"to": "2 Sn", "distance_Å": 2.11, "stretching_constant_eV_per_Å2": 9.1}, {"to": "1 O", "distance_Å": 2.67, "stretching_constant_eV_per_Å2": 4.1}], "O's_neighbours_in_the_pure_crystal": [{"to": "3 Sn", "distance_Å": 2.07, "stretching_constant_eV_per_Å2": 7.3}, {"to": "1 O", "distance_Å": 2.61, "stretching_constant_eV_per_Å2": 4.4}], "principal_stiffnesses_against_moving_that_atom_alone_eV_per_Å2": {"N": [4.6, 15.3, 24.4], "O in the pure crystal": [3.7, 15.3, 22.7]}}}, "agreement": "At 300 K, 1e20 of these defects per cm³ lower the mean conductivity by 3.3% in r²SCAN, 2.9% in HSE06 and 4.3% in PBEsol. So the methods roughly agree on the added resistivity, whose largest value is 1.83 times the smallest. Beside that of the O that it replaces, the guest's mean stiffness is 6% higher in r²SCAN, 6% higher in HSE06 and 6% higher in PBEsol. In every method the change of the bonds alone scatters more than that of mass. The lowest resonance is at 7.6 THz in r²SCAN, 8.6 THz in HSE06 and 6.9 THz in PBEsol.", "structure": {"host": {"cell_in_Å": {"r²SCAN": {"a": 4.765, "c": 3.207}, "HSE06": {"a": 4.756, "c": 3.194}, "PBEsol": {"a": 4.772, "c": 3.216}}, "sites_in_r²SCAN": [["Sn", "2a", 0.0, 0.0, 0.0], ["O", "4f", 0.3058, 0.3058, 0.0]], "starting_structure": "a measured one from the Crystallography Open Database"}, "the_guest's_place_in_r²SCAN_as_fractions_of_the_cell": [0.303, 0.303, 0.0], "nearby_atoms_in_r²SCAN_in_Å_from_the_guest_with_x_along_a_and_y_in_the_plane_of_a_and_b": [["N", 0.0, 0.0, 0.0], ["Sn", -1.48, -1.48, 0.0], ["Sn", 0.96, 0.96, 1.62], ["Sn", 0.96, 0.96, -1.62], ["O", 1.89, 1.89, 0.0], ["O", -0.53, -2.39, 1.61], ["O", -2.39, -0.53, 1.61], ["O", -0.53, -2.39, -1.61], ["O", -2.39, -0.53, -1.61], ["O", -0.52, 2.41, 1.6], ["O", 2.41, -0.52, 1.6], ["O", -0.52, 2.41, -1.6], ["O", 2.41, -0.52, -1.6], ["O", 0.02, 0.02, 3.22], ["O", 0.02, 0.02, -3.22], ["O", 1.85, -2.89, 0.0], ["O", -2.89, 1.85, 0.0]]}, "notes": {"on all the methods": ["These values are for this defect alone, spread at random, with no clusters or precipitates. The higher concentrations may be far more than the crystal can dissolve.", "Scattering by the defect's spin, or by its hopping between equivalent distortions, is left out.", "Spin–orbit coupling is left out.", "In r²SCAN, the added resistivity at 1e20 per cm³ changes by 1.7% without the finest mesh of wavevectors, by relaxation times, and by 12% if the second neighbours' own force constants come from the strain alone.", "The pure crystal's own force constants and scattering rates were calculated once beforehand, in 563 core-hours, which the runs below leave out."]}, "run_times": ["r²SCAN relaxation in VASP (72 atoms): 799 s on 16 vCPUs (AMD EPYC).", "r²SCAN force constants in VASP, 8 runs (72 atoms): 713 to 1,208 s each on 16 vCPUs (AMD EPYC).", "the change in the force constants, and the supercell's stability, 4 runs: 1 to 2 s each on 4 vCPUs (AMD EPYC, Intel Xeon).", "r²SCAN relaxation in VASP (192 atoms): 4,374 s on 32 vCPUs (Intel Xeon).", "r²SCAN force constants in VASP, 4 runs (192 atoms): 4,166 to 9,615 s each on 32 vCPUs (AMD EPYC, Intel Xeon).", "the T-matrix, and the Boltzmann equation in phono3py, 3 runs: 232 to 242 s each on 16 vCPUs (Intel Xeon).", "the scattering's phase shifts, for any resonances, 3 runs: 71 to 97 s each on 16 vCPUs (AMD EPYC).", "HSE06 relaxation in VASP (72 atoms): 1,143 s on 32 vCPUs (Intel Xeon).", "HSE06 single point, with the orbitals' phases, in VASP (72 atoms): 841 s on 32 vCPUs (Intel Xeon).", "HSE06 force constants in VASP, 4 runs (72 atoms): 2,494 to 4,120 s each on 32 vCPUs (AMD EPYC, Intel Xeon).", "PBEsol relaxation in VASP (72 atoms): 256 s on 16 vCPUs (Intel Xeon).", "PBEsol force constants in VASP (72 atoms): 1,992 s on 16 vCPUs (AMD EPYC)."]}